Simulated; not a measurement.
{"formula": "Mn5Ti(PO4)6", "space_group": "P1", "property": "orbital make-up of the electronic states", "method": {"name": "r²SCAN+U (U = 1.7 eV on Mn and 1.4 eV on Ti), with Löwdin's projections of the states", "program": "our DFT code", "known_error": "In our tests on eleven compounds of Cr to Ni, VASP's U, which acts on other orbitals than our DFT code's, gave the d states 1 to 9 points more of the valence edge, in one made the lowest empty state another band's, and moved the d states' centre up by up to 0.4 eV and the anion's p down by up to 0.6 in the five where those were compared, while another choice of orbitals often changes a share by 10 to 60% of itself."}, "notes": ["Our DFT code projects the states on free atoms' orbitals, made orthogonal by Löwdin's method, and our own script averages over energy, so counts and shares are approximate.", "A shell's centre is the mean energy of the middle 80% of its filled states, over all its element's atoms, and its marks are the means around their 10% and 90% points. Its count includes its share of the bonds, so a formally empty shell has one too.", "What a shell has below the lowest energy that is counted, as in the 2s bands of N, O and F, is left out, so its count can be short.", "Energies are from the valence-band top, and states are counted down to −12 eV. A shell may have gaps between its marks, so its centre is a mean and needn't be a level. Weight in a distant band can pull a mark far out, and the centre too.", "The U lowers the filled states of the shell that it acts on and raises the empty ones, so these figures depend on its size.", "The shares of the highest filled and the lowest empty state are means over any states that are degenerate with them. Those within 0.3 eV can differ, since a flatter band nearby can outweigh that state.", "The rest of the states lies in shells that aren't named, such as most elements' outer s, or in no orbital, as between the atoms. Most metals' empty p shells aren't projected on, so their neighbours' counts and shares take in part of that weight.", "The remaining notes are on the crystal's structure and ground state.", "In our tests on oxides of divalent Mn or Ni, the gap in r²SCAN with a U was mostly too narrow, by up to 1.8 eV.", "r²SCAN+U can choose the wrong magnetic order, or give one to a crystal that really has none.", "With a U, an order of the d orbitals can distort a crystal far more than it really does."], "caution": "The crystal's structure or ground state is in some doubt; see the notes after the results.", "structure": {"cell": {"a": 8.373, "b": 8.446, "c": 8.545, "alpha": 119.58, "beta": 118.69, "gamma": 90}, "sites": [["Mn", "1a", 0, 0, 0], ["Mn", "1a", 0.0652, 0.3504, 0.7041], ["Mn", "1a", 0.4298, 0.1433, 0.2924], ["Mn", "1a", 0.4994, 0.4967, 0.994], ["Mn", "1a", 0.5687, 0.8532, 0.7124], ["Ti", "1a", 0.9336, 0.6379, 0.2864], ["P", "1a", 0.241, 0.7403, 0.78], ["P", "1a", 0.2524, 0.0391, 0.5031], ["P", "1a", 0.267, 0.4626, 0.2202], ["P", "1a", 0.7413, 0.2386, 0.1962], ["P", "1a", 0.7455, 0.9572, 0.4983], ["P", "1a", 0.7487, 0.5419, 0.7929], ["O", "1a", 0.0711, 0.667, 0.5518], ["O", "1a", 0.0732, 0.8801, 0.3917], ["O", "1a", 0.0784, 0.5039, 0.1877], ["O", "1a", 0.2073, 0.8984, 0.9403], ["O", "1a", 0.2361, 0.0475, 0.32], ["O", "1a", 0.2424, 0.268, 0.1962], ["O", "1a", 0.2584, 0.5739, 0.811], ["O", "1a", 0.2614, 0.2327, 0.6757], ["O", "1a", 0.2918, 0.4455, 0.0486], ["O", "1a", 0.4306, 0.8069, 0.8115], ["O", "1a", 0.4346, 0.0013, 0.6258], ["O", "1a", 0.4389, 0.6224, 0.4413], ["O", "1a", 0.5571, 0.1875, 0.1779], ["O", "1a", 0.5636, 0.9874, 0.3662], ["O", "1a", 0.5684, 0.3861, 0.5947], ["O", "1a", 0.7346, 0.4059, 0.1647], ["O", "1a", 0.7429, 0.7611, 0.3341], ["O", "1a", 0.7478, 0.577, 0.9894], ["O", "1a", 0.7499, 0.0717, 0.007], ["O", "1a", 0.7535, 0.94, 0.6754], ["O", "1a", 0.76, 0.7385, 0.8157], ["O", "1a", 0.9229, 0.2851, 0.3974], ["O", "1a", 0.9279, 0.1181, 0.6262], ["O", "1a", 0.9342, 0.5078, 0.813]], "relaxed_in": "r²SCAN+U (U = 1.7 eV on Mn and 1.4 eV on Ti)", "starting_structure": "a calculated one from the Materials Project"}, "values": {"filled_shells": {"Mn 3d": {"electrons_per_atom": 4.9, "centre_eV": -3.38, "lower_mark_eV": -6.6, "upper_mark_eV": -0.8}, "Ti 3d": {"electrons_per_atom": 1.9, "centre_eV": -4.93, "lower_mark_eV": -8.2, "upper_mark_eV": -2.0}, "P 3p": {"electrons_per_atom": 1.0, "centre_eV": -5.98, "lower_mark_eV": -7.4, "upper_mark_eV": -3.0}, "O 2p": {"electrons_per_atom": 5.1, "centre_eV": -3.79, "lower_mark_eV": -7.5, "upper_mark_eV": -1.3}}, "shares_within_0.3_eV_of_the_valence_band_top_percent": {"O 2p": 50, "Mn 3d": 43, "P 3p": 1, "Ti 3d": 1, "the rest": 5}, "shares_within_0.3_eV_of_the_conduction_band_bottom_percent": {"Mn 3d": 55, "O 2p": 33, "P 3p": 2, "the rest": 10}, "shares_of_the_highest_filled_state_percent": {"O 2p": 53, "Mn 3d": 41, "Ti 3d": 1, "P 3p": 1, "the rest": 4}, "shares_of_the_lowest_empty_state_percent": {"Mn 3d": 60, "O 2p": 26, "P 3p": 3, "the rest": 11}, "other_spins_edge_below_the_valence_band_top_eV": 0.15, "other_spins_edge_above_the_conduction_band_bottom_eV": 0.78, "top_and_bottom_have_opposite_spins": false}, "ground_state": {"method": "r²SCAN+U", "program": "our DFT code", "energy_above_hull_meV_per_atom": 37, "magnetic_order": "ferrimagnetic"}, "notes_on_the_results": {"notes": ["The remaining notes are on the crystal's structure and ground state.", "The crystal's relaxation began in space group R3 with 36 atoms in the primitive cell, and didn't keep that symmetry.", "The electrons with a U may settle in several states, and this is the lowest that a search found in this cell."]}, "run_times": {"this_property": ["Our DFT code, r²SCAN+U single point with density of states (36 atoms, 5×5×5 k-mesh, 576-point k-mesh for the density of states, spin-polarised): 9.5 min on 16 vCPUs (AMD EPYC)."]}}